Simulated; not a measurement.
{"title": "Ti dissolved in NiAl", "series": ["Guests in NiAl, on the Al site", "Guests in NiAl, on the Ni site", "Ti in intermetallic compounds, on a host atom's site"], "method": "Plane-wave PAW DFT in our DFT code, in a neutral periodic cell of the ideal crystal, of fixed size, at 0 K, with no zero-point energy or spin–orbit coupling. The learned potential PET-OMat-S 1.0 proposed starting structures, and gives none of the values. r²SCAN relaxed them with quicker settings: a 2×2×2 k-mesh, a smearing of 0.2 eV, coarser grids, larger cores for a host's late metals, and plane waves that fade out around 390 eV. r²SCAN's energies are single points at those structures, on a 6×6×6 mesh (interpolated from a coarser one) with that cutoff at 510 eV and a search for lower electronic and magnetic states, and are extrapolated from a smearing of 0.1 eV to none. PBEsol, RPBE and optB86b-vdW gave single points on the coarse mesh, with spin only where r²SCAN has moments and with those structures stretched to each one's own lattice, and take r²SCAN's correction for the mesh.", "definitions": "A solution energy is that of putting one guest atom in the crystal, and is positive where that costs energy. The guest comes from hexagonal close-packed Ti. A removed host atom goes to a reservoir at either of two limits. Each is where the host meets that pure element (face-centred cubic Ni; face-centred cubic Al) or, if that comes first, where the other element's vacancies cost nothing. Each method has its own limits, which are named as in r²SCAN. These are outer bounds, which ignore antisites, the host's other compounds and any that the guest would form. A relaxation volume is by how much the defect would swell a free crystal, from the cell's pressure. The strain energy is roughly what that swelling would take off the solution energy, and hasn't been taken off. A route's highest saddle includes the making of any vacancy, and so is its activation energy in equilibrium, along its easiest direction. Routes and sites that aren't listed aren't compared, and may be lower.", "known_errors": "These solution energies haven't been checked against measurements. In compounds, activation energies were on average 51% off the measured ones, and 9 of 10 were too high. That misses our mark for the values. In tests, a final mesh 1.6 times as dense moved 9 solution energies by 0.03 eV on average (0.9% of their size, and 0.06 eV at most). Cells of twice the size moved 15 solution energies by 0.05 eV on average (1.4% of their size, and 0.19 eV at most). VASP in our DFT code's place moved 9 solution energies by 0.01 eV on average (0.3% of their size, and 0.03 eV at most).", "doubts": ["Some of these results are doubtful; see the notes after them."], "host": {"name": "NiAl", "structure": "CsCl type", "space_group": "Pm-3m (221)", "r²SCAN lattice constants, Å": [2.864, 2.864, 2.864], "r²SCAN bulk modulus, GPa": 176, "supercell": "108 sites, at least 12.15 Å from their images", "formation energy, eV per atom": {"r²SCAN": -0.67, "PBEsol": -0.67, "RPBE": -0.64, "optB86b-vdW": -0.66}, "r²SCAN mean Bader charges, e": {"Ni": -1.94, "Al": 1.94}, "r²SCAN chemical potentials, in eV from the pure elements'": {"Ni-rich": {"Ni": 0.0, "Al": -1.34}, "Al-rich (where Ni vacancies cost nothing)": {"Ni": -1.06, "Al": -0.29}}}, "sites": {"on the Ni site": {"solution energy, eV": {"against pure Ni": {"r²SCAN": 1.88, "PBEsol": 1.94, "RPBE": 1.76, "optB86b-vdW": 1.88}, "Ni-rich": {"r²SCAN": 1.88, "PBEsol": 1.94, "RPBE": 1.76, "optB86b-vdW": 1.88}, "Al-rich (where Ni vacancies cost nothing)": {"r²SCAN": 0.83, "PBEsol": 0.83, "RPBE": 0.72, "optB86b-vdW": 0.81}}, "agreement": "r²SCAN, PBEsol, RPBE and optB86b-vdW put its value against pure Ni from 1.76 to 1.94 eV, a spread of 10% of r²SCAN's value.", "in r²SCAN": {"guest's nearest atoms' distances, Å": {"Al": [2.59, 2.59, 2.59, 2.59, 2.59, 2.59, 2.59, 2.59], "Ni": [2.84, 2.84, 2.84, 2.85, 2.85, 2.85]}, "guest's Bader charge, e": 0.79, "guest's Bader volume, Å³": 11.1, "guest's moment, μB": 1.05, "relaxation volume, Å³": 9.6, "those distances in the perfect crystal, Å": {"Al": [2.48, 2.48, 2.48, 2.48, 2.48, 2.48, 2.48, 2.48], "Ni": [2.86, 2.86, 2.86, 2.86, 2.86, 2.86]}, "guest's distance from the site, Å": 0.0, "largest move of a host atom, Å": 0.11, "strain energy of the fixed cell, eV": 0.04, "atoms around the guest (x y z from it, Å)": "Al 1.50 -1.50 1.49; Al -1.50 -1.50 1.49; Al 1.50 -1.50 -1.49; Al -1.50 1.50 1.49; Al -1.50 1.50 -1.49; Al 1.50 1.50 -1.49; Al -1.50 -1.50 -1.49; Al 1.50 1.50 1.49; Ni 0.00 0.00 2.84; Ni 0.00 0.00 -2.84; Ni 2.84 0.00 0.00; Ni 0.00 2.85 0.00; Ni 0.00 -2.85 0.00; Ni -2.85 0.00 0.00"}}, "on the Al site": {"solution energy, eV": {"against pure Al": {"r²SCAN": 0.43, "PBEsol": 0.39, "RPBE": 0.37, "optB86b-vdW": 0.36}, "Ni-rich": {"r²SCAN": -0.92, "PBEsol": -0.95, "RPBE": -0.9, "optB86b-vdW": -0.95}, "Al-rich (where Ni vacancies cost nothing)": {"r²SCAN": 0.14, "PBEsol": 0.16, "RPBE": 0.14, "optB86b-vdW": 0.11}}, "agreement": "r²SCAN, PBEsol, RPBE and optB86b-vdW put its value against pure Al from 0.36 to 0.43 eV, a spread of 16% of r²SCAN's value.", "in r²SCAN": {"guest's nearest atoms' distances, Å": {"Ni": [2.48, 2.48, 2.48, 2.48, 2.48, 2.48, 2.48, 2.48], "Al": [2.88, 2.88, 2.88, 2.88, 2.88, 2.88]}, "guest's Bader charge, e": 1.41, "guest's Bader volume, Å³": 9.0, "guest's moment, μB": 0.0, "relaxation volume, Å³": 3.5, "those distances in the perfect crystal, Å": {"Ni": [2.48, 2.48, 2.48, 2.48, 2.48, 2.48, 2.48, 2.48], "Al": [2.86, 2.86, 2.86, 2.86, 2.86, 2.86]}, "guest's distance from the site, Å": 0.0, "largest move of a host atom, Å": 0.02, "strain energy of the fixed cell, eV": 0.01, "atoms around the guest (x y z from it, Å)": "Ni 1.43 1.43 1.43; Ni 1.43 -1.43 1.44; Ni 1.43 -1.43 -1.44; Ni 1.43 1.43 -1.43; Ni -1.43 -1.43 1.44; Ni -1.43 -1.43 -1.44; Ni -1.43 1.43 1.43; Ni -1.43 1.43 -1.44; Al 0.00 0.00 2.88; Al 0.00 0.00 -2.88; Al 0.00 -2.88 0.00; Al 0.00 2.88 0.00; Al 2.88 0.00 0.00; Al -2.88 0.00 0.00"}}}, "compared": {"Ni-rich": {"lowest of these sites": {"r²SCAN": "Al site", "PBEsol": "Al site", "RPBE": "Al site", "optB86b-vdW": "Al site"}, "each route's highest saddle over the guest on its lowest site, eV": {"by Ni vacancies": {"r²SCAN": 6.58, "PBEsol": 6.55, "RPBE": 6.01, "optB86b-vdW": 6.28}, "by Al vacancies": {"r²SCAN": 2.9, "PBEsol": 2.75, "RPBE": 2.43, "optB86b-vdW": 2.5}}, "lowest of these routes": {"r²SCAN": "by Al vacancies", "PBEsol": "by Al vacancies", "RPBE": "by Al vacancies", "optB86b-vdW": "by Al vacancies"}}, "Al-rich (where Ni vacancies cost nothing)": {"lowest of these sites": {"r²SCAN": "Al site", "PBEsol": "Al site", "RPBE": "Al site", "optB86b-vdW": "Al site"}, "each route's highest saddle over the guest on its lowest site, eV": {"by Ni vacancies": {"r²SCAN": 3.41, "PBEsol": 3.2, "RPBE": 2.89, "optB86b-vdW": 3.09}, "by Al vacancies": {"r²SCAN": 3.96, "PBEsol": 3.86, "RPBE": 3.47, "optB86b-vdW": 3.57}}, "lowest of these routes": {"r²SCAN": "by Ni vacancies", "PBEsol": "by Ni vacancies", "RPBE": "by Ni vacancies", "optB86b-vdW": "by Ni vacancies"}}}, "notes_on_the_results": {"doubts": ["The route by Ni vacancies has doubts, which its own record lists.", "The route by Al vacancies has doubts, which its own record lists."]}, "run_times": ["r²SCAN relaxation of the perfect supercell, in our DFT code (108 atoms): 32 s on 16 vCPUs (AMD EPYC).", "r²SCAN single points at the full cutoff, on the fine mesh with a search for lower electronic states, and on the coarse mesh, in our DFT code, 3 runs (108 atoms): 587 to 1,786 s each on 16 vCPUs (AMD EPYC, Intel Xeon).", "single points in PBEsol, RPBE, optB86b-vdW, in our DFT code, 3 runs (108 atoms): 93 to 1,849 s each on 8 vCPUs (AMD EPYC).", "relaxations of a reference crystal or molecule in each functional, in our DFT code, 8 runs (1 to 4 atoms): 4 to 18 s each on 8 vCPUs (AMD EPYC).", "a search for single sites' forms with the learned potential PET-OMat-S 1.0, which only proposes structures, 2 runs (108 atoms): 47 to 51 s each on 4 vCPUs (AMD EPYC, Intel Xeon).", "r²SCAN relaxations of one site, in our DFT code, 2 runs (108 atoms): 156 to 173 s each on 8 vCPUs (AMD EPYC)."]}